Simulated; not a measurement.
{"formula": "WP", "space_group": "P-6m2", "property": "relaxed structure and formation energy", "method": {"name": "r²SCAN", "program": "our DFT code", "known_error": "On compounds other than oxides and halides in our tests, it missed measured formation enthalpies by 0.06 eV per atom and volumes by 1.6% on average. Its competing phases and elements may have used any of our builds. Put on one zero, their energies agreed within 0.13 meV per atom in nine of ten, but about one magnetic run in fifty ended in another state."}, "notes": ["A learned potential took the relaxation's first steps, and DFT finished it. No distortion of lower symmetry was looked for, except any that an order of spins or orbitals brings, so the crystal may be unstable against one.", "The values with spin–orbit coupling rest on a further run, with no atom moved. All the others leave it out. In our tests on six compounds, our DFT code and VASP differed by 0.01 eV per atom on average in the coupling's effect on the formation energy.", "The hull is built from a list of measured and predicted phases of these elements, in the same method. Most of those were relaxed by a learned potential and then loosely by DFT, which in a few left the potential's cell as it was.", "In our tests the cohesive energies of 22 transition metals missed by 0.4 eV per atom on average, and a compound carries its elements' errors in proportion.", "The states at the Fermi level are averaged over about 0.1 eV.", "The formation energy is relative to bcc W and black P (measured enthalpies usually start from red P or else from white P, which lies higher)."], "structure": {"cell": {"a": 3.232, "c": 3.195}, "sites": [["W", "1a", 0, 0, 0], ["P", "1d", "1/3", "2/3", 0.5]], "relaxed_in": "r²SCAN", "before_relaxation": {"source": "a calculated one from the Alexandria database", "space_group": "P-6m2", "cell": {"a": 3.243, "c": 3.219}, "sites": [["W", "1a", 0, 0, 0], ["P", "1d", "1/3", "2/3", 0.5]]}}, "values": {"formation_energy_eV_per_atom": -0.426, "energy_above_hull_meV_per_atom": 0, "cohesive_energy_eV_per_atom": 6.1, "band_gap_eV": 0.0, "states_at_fermi_level_per_eV_per_atom": 0.36, "unenhanced_sommerfeld_coefficient_mJ_per_K2_per_mol_of_atoms": 0.84, "density_g_per_cm3": 12.34, "volume_Å3_per_atom": 14.46, "magnetic_order": "none", "formation_energy_with_spin_orbit_eV_per_atom": -0.39, "band_gap_with_spin_orbit_eV": 0.0, "states_at_fermi_level_with_spin_orbit_per_eV_per_atom": 0.37, "dimensions_of_bonding": 3, "is_polar": false, "nearest_neighbours_Å": {"W–P": 2.46}, "neighbours": {"W": "6 P at 2.46 Å and 8 W (2 at 3.19 and 6 at 3.23 Å) [WP₆ trigonal prism]", "P": "6 W at 2.46 Å"}, "lowest_mixture_of_other_formulas": [{"formula": "W2P3", "space_group": "C2/m", "share_of_atoms": 0.833, "formation_energy_eV_per_atom": -0.399, "structure_is_by_analogy": true}, {"formula": "W", "share_of_atoms": 0.167}], "energy_above_that_mixture_meV_per_atom": -94}, "measured": ["Measured on WP (Pnma): band gap 0 eV (a metal, no gap).", "Measured on WP (B31, Pnma): band gap 0 eV (a metal, no gap).", "Measured on WP (MnP-type, Pnma): density 12.3 g/cm³.", "Measured on PW (Pnma): volume 14.39 Å³/atom (diffraction)."], "notes_on_the_results": {"notes": ["Through its 6 P, W shares faces with 2 W, edges with 6 W, and corners with 12 W (W–P–W 135°).", "An estimate puts this formula's other structure higher. It rests on a stored DFT result in our DFT code's r²SCAN. The nearest is in space group Pnma, and is estimated to lie about 35 meV per atom higher.", "The relaxed crystal is itself among the listed phases, one built by analogy with a form of MoP.", "No lower state came from starting with parallel spins."]}, "run_times": {"relaxation_and_ground_state": ["The learned potential PET-MAD, first guess at the structure, which DFT may not use (2 atoms): 11 s on 4 vCPUs (Intel Xeon).", "Our DFT code, r²SCAN single point, 4 runs (2 atoms): from 4 s (7×7×7 k-mesh, spin-polarised) to 7 s (13×13×13 k-mesh, spin-polarised, light settings) on 4 vCPUs (AMD EPYC), summing to 22 s.", "Our DFT code, r²SCAN relaxation, 2 runs (2 atoms): 7 s (3,600 k-points, 7 steps) and 13 s (21×21×21 k-mesh, 5 steps) on 4 vCPUs (AMD EPYC).", "Our DFT code, r²SCAN single point with band energies (2 atoms, 12×12×12 k-mesh, bands at 502 k-points): 5 s on 4 vCPUs (AMD EPYC).", "Our DFT code, r²SCAN single point with density of states (2 atoms, 18×18×18 k-mesh): 12 s on 4 vCPUs (AMD EPYC).", "Our DFT code, r²SCAN+SOC single point with density of states (2 atoms, 18×18×18 k-mesh): 12 s on 16 vCPUs (AMD EPYC).", "Together these used 7.9 vCPU-minutes."]}}